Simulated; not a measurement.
{"formula": "MgCo4In", "space_group": "F-43m", "property": "electric field gradients and quadrupole couplings", "method": {"name": "r²SCAN", "program": "dft", "known_error": "In our tests on 74 crystals, none a known magnet or with a U, 83 quadrupole couplings lay typically 10% from the measured ones, but small ones can be far off, and in four salts with nearly degenerate d orbitals Fe's Mössbauer splittings were mostly 1.6 to 3 times too large."}, "notes": ["The gradients are for atoms at rest. Vzz is the tensor's principal value of largest size. A coupling is the size of eQVzz/h, for the isotope's tabulated quadrupole moment Q (Stone, IAEA, INDC(NDS)-0833, 2021).", "Spin–orbit coupling is left out, which can move the gradients at and beside In. In our tests it moved some heavy elements' by next to nothing, and Bi's in Bi₂Se₃ by over half.", "The gradients are those of the magnetic state, whose order, uneven filling of the orbitals or slight distortion can give a site a gradient or an asymmetry that the structure's symmetry forbids. Where it makes a site's atoms differ, the largest is given. An NQR line leaves out the hyperfine field of that order, which would split it.", "The remaining notes are on the crystal's structure and ground state.", "r²SCAN puts the magnetic metals Cr, Fe and Co too low in energy beside many of their compounds, so one that has been made can seem unstable, most of all where that element is among its competing phases.", "r²SCAN can give a metal moments that are too large, or that the real one lacks, and can choose the wrong order."], "values": {"sites": {"Mg": {"Vzz_1e21_V_per_m2": 0.0}, "Co": {"Vzz_1e21_V_per_m2": -3.03, "asymmetry": 0.0, "Vzz_axis": "along ⟨111⟩", "isotope": "59Co", "quadrupole_coupling_size_MHz": 30.8, "highest_NQR_line_MHz": 6.6}, "In": {"Vzz_1e21_V_per_m2": 0.0}}}, "structure": {"cell": {"a": 6.9}, "sites": [["Mg", "4a", 0, 0, 0], ["Co", "16e", 0.6256, 0.6256, 0.6256], ["In", "4c", 0.25, 0.25, 0.25]], "relaxed_in": "r²SCAN", "starting_structure": "a calculated one from the Alexandria database"}, "ground_state": {"method": "r²SCAN", "program": "dft", "energy_above_hull_meV_per_atom": 88, "magnetic_order": "ferromagnetic"}, "notes_on_the_results": {"notes": ["Among the atoms of Co, Vzz lies along 4 different directions.", "By Löwdin's projections, Co's d orbitals hold 7.78 electrons, and dxy + dx²−y² − (dxz + dyz)/2 − dz² is +0.17, with z along the axis of Vzz. These counts move charge from anions to cations, so they compare only between sites with like neighbours, and to about 0.03 electron. A positive imbalance makes Vzz more positive, but uneven p orbitals, which aren't counted, often outweigh it."]}, "run_times": {"this_property": ["r²SCAN single point with electric field gradients (6 atoms, 17×17×17 k-mesh, spin-polarised): 25 s on 16 vCPUs (AMD EPYC).", "r²SCAN single point with electric field gradients (6 atoms, 13×13×13 k-mesh, spin-polarised): 74 s on 4 vCPUs (AMD EPYC).", "r²SCAN single point (6 atoms, 10×10×10 k-mesh, spin-polarised): 33 s on 4 vCPUs (AMD EPYC).", "Together these used 14 vCPU-minutes."]}}